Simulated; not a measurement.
{"formula": "PbGaF5", "space_group": "I4/m", "property": "orbital make-up of the electronic states", "method": {"name": "r²SCAN, with Löwdin's projections of the states", "program": "our DFT code", "known_error": "In our tests on 61 crystals, our DFT code and VASP agreed within 0.05 eV on a centre and 1 point on a share nine times in ten, but another choice of orbitals often changes a share by 10 to 60% of itself, and typically moves a centre by 0.1 eV, or by 0.3 for an early metal's d and 0.7 for a metal's p."}, "notes": ["Our DFT code projects the states on free atoms' orbitals, made orthogonal by Löwdin's method, and our own script averages over energy, so counts and shares are approximate.", "A shell's centre is the mean energy of the middle 80% of its filled states, over all its element's atoms, and its marks are the means around their 10% and 90% points. Its count includes its share of the bonds, so a formally empty shell has one too.", "What a shell has below the lowest energy that is counted, as in the 2s bands of N, O and F, is left out, so its count can be short.", "Energies are from the valence-band top, and states are counted down to −12 eV, or −17 for Pb 6s and Ga 4s. A shell may have gaps between its marks, so its centre is a mean and needn't be a level. Weight in a distant band can pull a mark far out, and the centre too.", "The shares of the highest filled and the lowest empty state are means over any states that are degenerate with them. Those within 0.3 eV can differ, since a flatter band nearby can outweigh that state.", "The rest of the states lies in shells that aren't named, such as most elements' outer s, or in no orbital, as between the atoms.", "These states are calculated without spin–orbit coupling, which would split Pb 6p.", "The remaining notes are on the crystal's structure and ground state.", "Without spin–orbit coupling, the gap in r²SCAN of a halide of Tl or Pb is typically about 10% too narrow.", "With spin–orbit coupling a gap in r²SCAN is usually too narrow, so it needn't be nearer the real one than the gap without."], "caution": "The crystal's structure or ground state is in some doubt; see the notes after the results.", "structure": {"cell": {"a": 14.483, "c": 7.401}, "sites": [["Pb", "8h", 0.0485, 0.2249, 0], ["Pb", "8h", 0.2598, 0.429, 0], ["Ga", "4c", 0, 0.5, 0], ["Ga", "4e", 0, 0, 0.2518], ["Ga", "8h", 0.1839, 0.6658, 0], ["F", "2a", 0, 0, 0], ["F", "2b", 0, 0, 0.5], ["F", "4d", 0, 0.5, 0.25], ["F", "8h", 0.0633, 0.3852, 0], ["F", "8h", 0.12, 0.5471, 0], ["F", "8h", 0.2278, 0.2583, 0], ["F", "16i", 0.0451, 0.8787, 0.2465], ["F", "16i", 0.0974, 0.7078, 0.1729], ["F", "16i", 0.1063, 0.2423, 0.3249]], "relaxed_in": "r²SCAN", "starting_structure": "a calculated one from the Materials Cloud three-dimensional crystals database, as copied in the data set Massive Atomic Diversity"}, "values": {"filled_shells": {"Pb 6s": {"electrons_per_atom": 1.9, "centre_eV": -3.92, "lower_mark_eV": -6.1, "upper_mark_eV": -0.2}, "Pb 6p": {"electrons_per_atom": 0.6, "centre_eV": -2.84, "lower_mark_eV": -4.2, "upper_mark_eV": -1.6}, "Ga 4s": {"electrons_per_atom": 0.4, "centre_eV": -5.84, "lower_mark_eV": -7.1, "upper_mark_eV": -3.7}, "Ga 4p": {"electrons_per_atom": 0.6, "centre_eV": -3.81, "lower_mark_eV": -5.7, "upper_mark_eV": -2.3}, "F 2p": {"electrons_per_atom": 5.6, "centre_eV": -2.26, "lower_mark_eV": -4.7, "upper_mark_eV": -1.0}}, "shares_within_0.3_eV_of_the_valence_band_top_percent": {"F 2p": 65, "Pb 6s": 31, "Pb 6p": 1, "the rest": 1}, "shares_within_0.3_eV_of_the_conduction_band_bottom_percent": {"Pb 6p": 66, "Ga 4s": 12, "F 2p": 8, "Ga 4p": 1, "the rest": 13}, "shares_of_the_highest_filled_state_percent": {"F 2p": 67, "Pb 6s": 30, "Pb 6p": 1, "the rest": 1}, "shares_of_the_lowest_empty_state_percent": {"Pb 6p": 66, "Ga 4s": 12, "F 2p": 7, "the rest": 14}}, "ground_state": {"method": "r²SCAN", "program": "our DFT code", "energy_above_hull_meV_per_atom": 11, "magnetic_order": "none"}, "notes_on_the_results": {"notes": ["The remaining notes are on the crystal's structure and ground state.", "The crystal lies 11 meV per atom above another structure of this formula, one built by analogy with a form of BaGaF₅, in space group P2_12_12_1.", "The ground state's band edges weren't searched for again with spin–orbit coupling, so its gap with that may be too wide."]}, "run_times": {"this_property": ["Our DFT code, r²SCAN single point with density of states (56 atoms, 4×4×4 k-mesh, 9×9×9 k-mesh for the density of states): 4.7 min on 16 vCPUs (AMD EPYC)."]}}